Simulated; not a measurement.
{"formula": "Nb2VB6", "space_group": "P6/mmm", "property": "optical response and colour of a metal", "method": {"name": "r²SCAN", "program": "dft", "known_error": "In our tests on 21 metals, its reflectance near 633 nm missed the measured one by 4 percentage points in the median, but by 19 to 28 in copper, TiN and AuAl₂, and in an earlier test by 38 in VN."}, "notes": ["The spectrum is that of independent particles, without local fields or spin–orbit coupling. The free electrons' damping isn't calculated, but taken as 0.1 eV. The transitions between bands are smeared by 0.1 eV, and their lifetimes, which would smooth peaks and dips, are left out.", "A reflectance is a flat surface's at normal incidence, and the colour is that of its mirror reflection in daylight. They and ε are means over polarisations. The film is free-standing and has that mean ε, and the sunlight is AM1.5G. The sphere is far smaller than the wavelength, and a value for a range is a mean over photon energy.", "These are the figures of the magnetic order that is given, and can change much with that order. The plasma energy and colour can be far off if the moments are false. Its magnetic order, with its orbitals, has less symmetry than the structure, and so adds to any difference between polarisations. Domains, or warmth, would average that part out.", "The lowest plasmon is taken as the first energy at which ε₁ rises through zero with an ε₂ under 2, or under 5 if that zero is sharp. The strongest peak of energy loss can lie far higher. Over 8 eV ε₁ often grazes zero, so the plasmon can be many eV wide, and another zero could have counted. Its energy hasn't been tested against measurement.", "The remaining notes are on the crystal's structure and ground state.", "r²SCAN can give a metal moments that are too large, or that the real one lacks, and can choose the wrong order."], "values": {"unscreened_plasma_energy_of_free_electrons_eV": 5.3, "polarisation_of_plasmon_and_onset": "along c", "lowest_plasmon_eV": 22.82, "interband_onset_eV": null, "reflectance_percent": {"450 nm": 47, "550 nm": 60, "633 nm": 65, "650 nm": 66}, "permittivity_at_633_nm": {"ε1": -10, "ε2": 18}, "interband_ε2": {"0.5 eV": 119, "0.75 eV": 68, "1 eV": 47, "1.25 eV": 31, "1.5 eV": 23, "2 eV": 17, "3 eV": 10, "5 eV": 9.7}, "plasmonic_quality_−ε1/ε2_at_633_nm": 0.57, "colour_CIELAB": {"L*": 82, "a*": 1, "b*": 12, "C*": 12}, "sunlight_absorbed_by_an_opaque_piece_percent": 32, "daylight_through_a_10_nm_film_percent": 29, "width_of_hyperbolic_range_eV": null, "absorption_of_a_small_sphere_in_water_um2_per_um3": {"400 to 700 nm": 20, "700 to 1350 nm": 3.6}, "mean_interband_ε2_from_800_to_2500_nm": 51}, "structure": {"cell": {"a": 5.296, "c": 3.284}, "sites": [["Nb", "2c", "1/3", "2/3", 0], ["V", "1a", 0, 0, 0], ["B", "6k", 0.3284, 0, 0.5]], "relaxed_in": "r²SCAN", "starting_structure": "a calculated one from the Alexandria database"}, "ground_state": {"method": "r²SCAN", "program": "dft", "energy_above_hull_meV_per_atom": 21, "magnetic_order": "antiferromagnetic"}, "notes_on_the_results": {"notes": ["The free electrons' plasma energy is 5.30 eV (5.2 across c and 5.4 along c). The plasmon is given for light polarised along c, where the crystal conducts best. That polarisation's ε₁ first rises through zero at 3.09 eV, but with an ε₂ of 11 that is too damped to count as a plasmon. The lowest zero that is sharp, or has little loss, is the plasmon at 22.82 eV.", "For light polarised along c, the ε₂ of the transitions between bands is already over 1 at 0.3 eV, the lowest energy that is looked at, so no onset is given. A clear window, in which it stays under 1 just above the plasmon, is looked for only where the plasmon lies under 5 eV.", "At 633 nm, depending on the polarisation, the reflectance runs from 63 to 67%, a contrast of 3 points by the unrounded values.", "The absorption of a small sphere of it in water has no strong, clear peak between 0.5 and 5 eV, but rises to 45 μm² per μm³ by 5 eV. The sphere's plasmon needs ε₁ near −3.5 and a small ε₂.", "From 5.59 eV to 7.28 eV, ε₁ is negative for one polarisation and positive for another, and that is the widest of several such stretches. But to count as hyperbolic it has to be larger in size than ε₂ in both, and no such range is 0.05 eV wide. Within that stretch it comes nearest at 5.88 eV, where ε is 3.1 + 8.5i across c and −1.7 + 9.6i along c.", "The order of its spins splits polarisations that the structure makes alike, so its contrast between polarisations and any hyperbolic range may owe something to that order, and aren't given as values."]}, "run_times": {"this_property": ["r²SCAN single point with independent-particle optics (18 atoms, 750 k-points, 146 bands, k·p interpolation between the k-points, spin-polarised): 74 s on 16 vCPUs (AMD EPYC)."]}}